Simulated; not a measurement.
{"formula": "RbTl2CaCl5", "space_group": "Immm", "property": "Bader charges", "method": {"name": "r²SCAN+rVV10, with Bader's analysis of the density", "program": "our DFT code", "known_error": "In our tests on over 100 crystals, our DFT code's and VASP's mean charges of an element differed by 0.01 e in the median, and by about 0.3 e at most, in perchlorates, where our DFT code's match a calculation with all the electrons."}, "notes": ["A Bader charge is not an oxidation state: in a salt it's usually smaller, and in an alloy it also counts how the atoms share the space.", "Our own script averages the atoms' charges, and gives any maximum of the density on a bond between two like atoms of a non-metal or metalloid to those atoms.", "The values leave out spin–orbit coupling.", "The remaining notes are on the crystal's structure and ground state.", "Without spin–orbit coupling, the gap in r²SCAN+rVV10 of a halide of Tl or Pb is typically about 10% too narrow.", "With spin–orbit coupling a gap in r²SCAN+rVV10 is usually too narrow, so it needn't be nearer the real one than the gap without."], "values": {"mean_charges_e": {"Rb": 0.9, "Tl": 0.75, "Ca": 1.57, "Cl": -0.79}, "mean_basin_volumes_Å3": {"Rb": 31.6, "Tl": 33.0, "Ca": 12.3, "Cl": 34.1}}, "structure": {"cell": {"a": 5.167, "b": 7.39, "c": 15.28}, "sites": [["Rb", "2a", 0, 0, 0], ["Tl", "4j", 0.5, 0, 0.2906], ["Ca", "2c", 0.5, 0.5, 0], ["Cl", "2d", 0.5, 0, 0.5], ["Cl", "8l", 0, 0.2532, 0.3721]], "relaxed_in": "r²SCAN+rVV10", "starting_structure": "a calculated one from the Alexandria database"}, "ground_state": {"method": "r²SCAN+rVV10", "program": "our DFT code", "energy_above_hull_meV_per_atom": 66, "magnetic_order": "none"}, "notes_on_the_results": {"notes": ["The basins leave out 4% of the cell, where the density is under 0.001 electrons per bohr³."]}, "run_times": {"this_property": ["Our DFT code, r²SCAN+rVV10 single point with Bader charges (9 atoms, 135 k-points): 31 s on 4 vCPUs (Intel Xeon)."]}}